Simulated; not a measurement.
{"formula": "C5H10Ag2N4S2", "space_group": "P2/c", "property": "relaxed structure and formation energy", "method": {"name": "r²SCAN+rVV10", "program": "dft", "known_error": "On molecular and organic crystals with hydrogen in our tests, none with a Hubbard U, it put 14 formation energies 0.1 eV per atom below their measured enthalpies, and made volumes 5% too small, on average. Its competing phases and elements may have used any of our builds. Put on one zero, their energies agreed within 0.13 meV per atom in nine of ten, but about one magnetic run in fifty ended in another state."}, "notes": ["The hull is built from a list of measured and predicted phases of these elements, in the same method. Most of those were relaxed by a learned potential and then loosely by DFT, which in a few left the potential's cell as it was.", "In our tests the cohesive energies of 22 transition metals missed by 0.4 eV per atom on average, and a compound carries its elements' errors in proportion.", "The formation energy leaves out zero-point energy, which matters with so much hydrogen, and in our tests those of compounds rich in N–H bonds lay 0.06 to 0.19 eV per atom below their measured enthalpies.", "An organic compound can lie far above the hull and still keep, since its bonds change only over high barriers.", "The groups are judged by their atoms' distances, and leave out bonds to metals.", "A label such as C1 counts that element's sites, in the structure's order.", "The formation energy is relative to fcc Ag, graphite, N₂ molecules, H₂ molecules and orthorhombic S₈.", "Our list of phases has no other structure of this formula, so none was compared.", "r²SCAN+rVV10 puts Cu's and Ag's filled d levels too high, so such a compound's gap is typically 0.6 to 1.1 eV too narrow, and can close."], "structure": {"cell": {"a": 5.809, "b": 6.371, "c": 14.081, "beta": 92.18}, "sites": [["Ag", "4g", 0.3997, 0.2178, 0.0407], ["C", "2e", 0, 0.365, 0.25], ["C", "4g", 0.1102, 0.2158, 0.5694], ["C", "4g", 0.1735, 0.2351, 0.3084], ["N", "4g", 0.0657, 0.254, 0.9704], ["N", "4g", 0.3249, 0.3689, 0.3692], ["H", "4g", 0.0935, 0.4679, 0.2022], ["H", "4g", 0.0866, 0.1252, 0.3546], ["H", "4g", 0.225, 0.4516, 0.4141], ["H", "4g", 0.2803, 0.1423, 0.2619], ["H", "4g", 0.3997, 0.4813, 0.3292], ["S", "4g", 0.357, 0.1659, 0.6248]], "relaxed_in": "r²SCAN+rVV10", "before_relaxation": {"source": "a measured one from the Crystallography Open Database", "space_group": "P2/c", "cell": {"a": 5.859, "b": 6.44, "c": 14.316, "beta": 94.52}, "sites": [["Ag", "4g", 0.4101, 0.2072, 0.0384], ["C", "2e", 0, 0.372, 0.25], ["C", "4g", 0.1044, 0.2139, 0.5705], ["C", "4g", 0.1712, 0.2475, 0.3083], ["N", "4g", 0.072, 0.2521, 0.9664], ["N", "4g", 0.3281, 0.3711, 0.3689], ["H", "4g", 0.084, 0.4828, 0.2149], ["H", "4g", 0.1296, 0.1167, 0.3387], ["H", "4g", 0.2439, 0.4492, 0.4055], ["H", "4g", 0.2784, 0.1682, 0.2643], ["H", "4g", 0.4014, 0.4588, 0.3326], ["S", "4g", 0.3562, 0.1626, 0.6224]]}}, "values": {"formation_energy_eV_per_atom": -0.066, "energy_above_hull_meV_per_atom": 178, "cohesive_energy_eV_per_atom": 4.14, "band_gap_eV": 3.5, "gap_is_direct": false, "least_direct_gap_eV": 3.7, "density_g_per_cm3": 2.59, "volume_Å3_per_atom": 11.32, "magnetic_order": "none", "covalent_groups_of_non_metals_per_formula_unit": {"C3H10N2": 1, "CNS": 2}, "dimensions_of_bonding": 2, "is_polar": false, "nearest_neighbours_Å": {"N–H": 1.02, "C–H": 1.09, "C–N": 1.17, "C–S": 1.64, "Ag–N": 2.16}, "neighbours": {"Ag": "2 N at 2.16 and 2.22 Å (146° apart) and 2 S at 2.73 and 2.79 Å [AgN₂S₂, with angles of 96 to 146°]", "C1": "2 H at 1.10 Å (107° apart) and 2 C at 1.52 Å (C–C–C 114°)", "C2": "1 N at 1.17 Å and 1 S at 1.64 Å (N–C–S 179°)", "C3": "2 H at 1.09 Å (107° apart), 1 N at 1.48 Å and 1 C at 1.52 Å (N–C–C 112°)", "N1": "1 C at 1.17 Å and 1 Ag at 2.16 Å (C–N–Ag 162°)", "N2": "2 H at 1.02 Å (104° apart), 1 C at 1.48 Å and 1 Ag at 2.22 Å (C–N–Ag 119°)", "H1, H2 and H4": "1 C at 1.09 to 1.10 Å", "H3": "1 N at 1.02 Å, facing 1 N at 2.25 Å (N–H···N 154°)", "H5": "1 N at 1.02 Å, facing 1 S at 2.72 Å (N–H···S 133°)", "S": "1 C at 1.64 Å and 2 Ag at 2.73 and 2.79 Å"}, "shortest_distances_of_other_pairs_Å": {"Ag–Ag": 3.24}, "lowest_mixture_of_other_formulas": [{"formula": "(NH4)2S", "space_group": "Fm-3m", "share_of_atoms": 0.478, "formation_energy_eV_per_atom": -0.377, "structure_is_from": "OQMD"}, {"formula": "C3H6N6", "space_group": "P2_1/c", "share_of_atoms": 0.217, "formation_energy_eV_per_atom": -0.23}, {"formula": "C", "share_of_atoms": 0.174}, {"formula": "Ag2S", "space_group": "P2_1/c", "share_of_atoms": 0.13, "formation_energy_eV_per_atom": -0.107, "structure_is_from": "the Materials Project"}], "energy_above_that_mixture_meV_per_atom": 178}, "measured": ["Measured at an unlisted temperature: a = 5.859 Å, b = 6.440 Å, c = 14.316 Å and β = 94.52° (Ren et al., Journal of the Chemical Society Dalton Transactions, 2001; COD 7010279). The relaxed volume is 3.3% smaller. In the measured cell, the relaxed fractional coordinates put every atom but H within 0.10 Å of its measured place, and every H within 0.36 Å. A measured place of H is often rough, above all where it was found with X-rays, which hardly see H and put it too near the atom that it is bonded to.", "Measured: volume 11.71 Å³/atom (293 K, diffraction)."], "notes_on_the_results": {"notes": ["DFT reaches this structure both by itself and after a learned potential has taken the relaxation's first steps. No distortion of lower symmetry was looked for, except any that an order of spins or orbitals brings, so the crystal may be unstable against one.", "Through its 2 N and 2 S, Ag shares an edge with 1 Ag. That count leaves out C.", "The strongest bonds, judged by their lengths, form layers, and the shortest contact between those is N–H at 2.25 Å. Between atoms other than H it is N–N at 3.20 Å.", "The relaxed crystal is itself among the listed phases, and the Materials Project or the COD lists a sample in its space group.", "No moments survive from a start with parallel spins.", "The band gap is indirect, from a point near k = (0.37, 0.46, −0.04) to Γ. The least direct gap lies at a point near k = (0, 0.42, 0). Here k is in the reciprocal axes of the conventional cell."]}, "run_times": {"relaxation_and_ground_state": ["The learned potential PET-MAD, first guess at the structure, which DFT may not use (46 atoms): 23 s on 4 vCPUs (AMD EPYC).", "r²SCAN+rVV10 single point, 2 runs (46 atoms, spin-polarised): 13 s (24 k-points) and 16 s (16 k-points) on 16 vCPUs (AMD EPYC).", "r²SCAN+rVV10 relaxation, 5 runs (46 atoms): from 11 s (24 k-points, 2 steps) to 34 s (16 k-points, 13 steps) on 16 vCPUs (AMD EPYC), summing to 97 s.", "r²SCAN+rVV10 single point with band energies, 3 runs (46 atoms, 24 k-points): from 12 s (bands at 21 k-points) to 20 s (bands at 56 k-points) on 16 vCPUs (AMD EPYC), summing to 44 s.", "Together these used 47 vCPU-minutes."]}}